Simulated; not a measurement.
{"formula": "Cu2MoO4", "space_group": "Fddd", "property": "point defect", "of": {"defect": "interstitial O"}, "method": {"name": "HSE06 supercell at one k-point, with the atoms held where r²SCAN left them after a search in PBEsol, and corrected for its size", "program": "VASP 6.6.1, with our DFT code for the band gap and the permittivities, and pydefect 0.10.1 for the correction"}, "notes": ["Charges from 0 to −2 were calculated, in a supercell of 70 atoms whose images lie 9.9 Å apart. There, at one mean-value k-point, away from Γ, VASP relaxed ten defect structures with PBEsol, and then, with r²SCAN, the best at each charge that the defect held. A relaxation stops, often at its first step in the second functional, once it is predicted to gain under 4 meV more in the first or 8 meV in the second, and that gain is counted. One that runs out of steps may have up to 50 meV left. The size correction (after Kumagai and Oba) uses a static permittivity of 7.4 to 9.7 by axis.", "Each charge's spin was chosen at a k-point that splits degenerate levels, and in PBEsol unless another came close there, so a higher one may be the true one. Only its likeliest places were calculated, so a lower one may have been missed. Only the nearest neighbours are listed, so longer bonds may be left out.", "In such a compound of Mo, HSE06's gap may be too wide as well as too narrow, and the levels' depths err with it.", "The remaining notes are on the crystal's structure and ground state.", "r²SCAN binds monovalent Cu in oxides too weakly against divalent Cu and the metal, by about 0.1 eV for each Cu atom in our test against measurement. So it makes Cu₂O unstable against CuO and Cu, though the real one is stable.", "r²SCAN puts Cu's and Ag's filled d levels too high, so such a compound's gap is typically 0.8 to 1.5 eV too narrow, and can close."], "caution": "Some of these results are doubtful; see the notes after them.", "values": {"host_band_gap_eV": 2.54, "stable_charges": [0, -1, -2], "further_charges_may_be_stable": true, "transition_levels": [{"charges": "0/-1", "above_valence_band_eV": 0.1, "below_conduction_band_eV": 2.44}, {"charges": "-1/-2", "above_valence_band_eV": 1.7, "below_conduction_band_eV": 0.84}]}, "structure": {"origin_choice": 2, "cell": {"a": 8.917, "b": 9.26, "c": 9.949}, "sites": [["Cu", "16g", 0.125, 0.125, 0.4927], ["Mo", "8a", 0.125, 0.125, 0.125], ["O", "32h", -0.0133, 0.267, 0.4833]], "relaxed_in": "r²SCAN", "starting_structure": "a calculated one from the Open Quantum Materials Database"}, "ground_state": {"method": "r²SCAN", "program": "our DFT code", "energy_above_hull_meV_per_atom": 52, "magnetic_order": "none"}, "notes_on_the_results": {"notes": ["VASP then ran HSE06 on four of the defect's structures and on the perfect cell, with the atoms held. Those are the states that were stable in r²SCAN or might become so, and the hybrid hasn't tested any other charge. The valence-band top is the perfect cell's highest level, moved by r²SCAN's step from its k-point to the true top, and the gap of 2.5 eV is HSE06's by our DFT code.", "As the Fermi level rises through the gap, the defect's charge goes from 0 to −1, then −2. (0/−1) lies 0.10 eV above the valence-band top and 2.44 eV below the conduction-band bottom. (−1/−2) lies 1.70 eV above the valence-band top and 0.84 eV below the conduction-band bottom. No positive state was found to be stable in the gap.", "Counting from the valence-band top, the study from r²SCAN's energies, in the same gap, has (0/−1) at 0.75 eV; (−1/−2) at 1.68 eV. Not all of that study's levels are settled.", "At a charge of −2, it has 2 Mo at 1.91 to 1.95 Å, and 2 O atoms have moved 0.7 Å away from it. At a charge of −1, with one unpaired electron and 46% of the atoms' spin on one Cu, it has 2 Mo at 1.95 to 2.12 Å and 1 Cu at 1.98 Å, and 3 O atoms have moved 0.6 to 0.7 Å away from it. At a charge of 0, it has 2 Mo at 1.90 to 2.29 Å and 1 Cu at 1.95 Å, and 2 O atoms have moved 0.7 to 0.8 Å away from it.", "At a charge of 0, HSE06 leaves a force of 1.4 eV/Å, net of any in the perfect cell, on an atom, so that state might gain up to some tenths of an eV by relaxing.", "No run was made at a positive charge, since the search stops where PBEsol shows no level of the defect's own for more holes, so such a state isn't ruled out.", "In r²SCAN another spin lay about as low at a charge of 0. The hybrid wasn't run with that spin, so such a charge may be more stable than it seems here.", "The remaining notes are on the crystal's structure and ground state.", "The crystal's relaxation moved far from the starting structure."], "on_the_method": {"known_error": "This sort of defect wasn't checked systematically, but donors' levels deeper than 0.1 eV were 0.3 eV from measured ones on average, and anion vacancies' 0.5 eV."}}, "run_times": {"this_property": ["Our DFT code, r²SCAN single point (14 atoms, 4×4×4 k-mesh): 17 s on 4 vCPUs (Intel Xeon Platinum 8259CL).", "Our DFT code, HSE06 single point with band energies (14 atoms, 4×4×4 k-mesh, bands at 2 k-points): 68 s on 16 vCPUs (AMD EPYC).", "Our DFT code, r²SCAN single point with band energies (14 atoms, 5×5×5 k-mesh, bands at 4 k-points): 36 s on 4 vCPUs (AMD EPYC 7R43).", "Our DFT code, r²SCAN DFPT Γ-point phonons, permittivity and Born charges with their ground state (14 atoms, 75 k-points, further k-points of its own for the field's response): 2.5 min on 4 vCPUs (Intel Xeon 6975P-C).", "pydefect, finite-size charge corrections, 16 runs: 2 to 3 s each on 4 vCPUs, summing to 41 s.", "Its runs, timed or not, include those on the perfect crystal, and the semilocal search for the defect's structures."]}}